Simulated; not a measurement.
{"formula": "MgTiIrIn", "space_group": "P4mm", "property": "Bader charges", "method": {"name": "r²SCAN, with Bader's analysis of the density", "program": "our DFT code", "known_error": "In our tests on over 100 crystals, our DFT code's and VASP's mean charges of an element differed by 0.01 e in the median, and by about 0.3 e at most, in perchlorates, where our DFT code's match a calculation with all the electrons."}, "notes": ["A Bader charge is not an oxidation state: in a salt it's usually smaller, and in an alloy it also counts how the atoms share the space.", "Our own script averages the atoms' charges, and gives any maximum of the density on a bond between two like atoms of a non-metal or metalloid to those atoms.", "Electrons between the atoms, as in an electride, count as an atom's unless the density has a maximum there.", "The values leave out spin–orbit coupling."], "caution": "The crystal's structure or ground state is in some doubt; see the notes after the results.", "structure": {"cell": {"a": 3.052, "c": 7.61}, "sites": [["Mg", "1a", 0, 0, 0], ["Ti", "1a", 0, 0, 0.4186], ["Ir", "1b", 0.5, 0.5, 0.2276], ["In", "1b", 0.5, 0.5, 0.6954]], "relaxed_in": "r²SCAN", "starting_structure": "a calculated one from the Alexandria database"}, "values": {"mean_charges_e": {"Mg": 1.57, "Ti": 1.36, "Ir": -2.05, "In": -0.88}, "mean_basin_volumes_Å3": {"Mg": 6.0, "Ti": 10.4, "Ir": 26.7, "In": 27.8}}, "ground_state": {"method": "r²SCAN", "program": "our DFT code", "energy_above_hull_meV_per_atom": 18, "magnetic_order": "antiferromagnetic", "kind_of_order_is_decided_in_this_method": false}, "notes_on_the_results": {"notes": ["The remaining notes are on the crystal's structure and ground state.", "The magnetic order is undecided, since the lowest states are too close to rank with confidence. DFT often gives a metal weak moments that the real one lacks, so this one's may not be real."]}, "run_times": {"this_property": ["Our DFT code, r²SCAN single point with Bader charges (8 atoms, 1,452 k-points, spin-polarised): 56 s on 16 vCPUs (AMD EPYC)."]}}